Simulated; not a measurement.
{"formula": "BiTeO4", "space_group": "Cc", "property": "Seebeck coefficient against doping and temperature", "of": {"carriers": "holes"}, "method": {"name": "Boltzmann equation at a constant relaxation time, on r²SCAN's bands with spin–orbit coupling", "program": "The DFT code and BoltzTraP2 26.3.1", "known_error": "In our only tests with gaps over 1 eV in r²SCAN, on three oxides and TiCoSb, whose gaps reach 2.2 eV, it fell short of all 14 measured coefficients, typically by a third. Our checks add no k-points between the lines that a note describes, so a value can occasionally be off by several times what they show, above all where many bands cross near an edge, as in a supercell."}, "notes": ["Each mass is that of one parabolic band with as many holes and the same conductivity or Seebeck coefficient.", "The values without an axis are for grains of all orientations side by side. In so low a symmetry the axes are the conductivity's principal ones, which are found anew at each doping and temperature.", "While one sign of carrier conducts, the coefficient depends on how the relaxation time changes with energy, and not on its length. The second set of values has scattering in proportion to the density of states, which in doped crystals missed measurements by more, nearly always falling short, and sometimes had the wrong sign.", "Doping only moves the Fermi level in the static crystal's bands, which is crude at 10²¹ per cm³. Phonon drag and polarons are left out, and whether the crystal can be so doped or so heated isn't calculated.", "The remaining notes are on the crystal's structure and ground state.", "With spin–orbit coupling a gap in r²SCAN is usually too narrow, so it needn't be nearer the real one than the gap without."], "caution": "Some of these results are doubtful; see the notes after them.", "structure": {"cell": {"a": 12.84, "b": 5.606, "c": 10.297, "beta": 114.69}, "sites": [["Bi", "4a", 0, 0.0352, 0], ["Bi", "4a", 0.2248, 0.4554, 0.5849], ["Te", "4a", 0.0027, 0.4919, 0.239], ["Te", "4a", 0.2727, 0.0803, 0.8569], ["O", "4a", 0.0747, 0.2796, 0.4003], ["O", "4a", 0.1034, 0.2648, 0.8593], ["O", "4a", 0.1056, 0.3786, 0.16], ["O", "4a", 0.1845, 0.101, 0.6517], ["O", "4a", 0.3165, 0.3961, 0.8394], ["O", "4a", 0.3933, 0.0912, 0.3226], ["O", "4a", 0.4032, 0.2546, 0.626], ["O", "4a", 0.4291, 0.2161, 0.0873]], "relaxed_in": "r²SCAN", "starting_structure": "a calculated one from the Materials Project"}, "values": {"net_doping_per_cm3": [1e+18, 1e+19, 1e+20, 1e+21], "seebeck_coefficient_microvolt_per_K": {"300 K": [680, 482, 286, 104], "600 K": [752, 554, 356, 162], "900 K": [791, 593, 395, 198]}, "seebeck_coefficient_with_scattering_by_density_of_states_microvolt_per_K": {"300 K": [622, 424, 228, 56], "600 K": [708, 510, 313, 124], "900 K": [759, 561, 363, 171]}, "seebeck_coefficient_by_axis_microvolt_per_K": {"best conducting": {"300 K": [671, 472, 276, 93], "600 K": [743, 545, 347, 153], "900 K": [785, 586, 388, 192]}, "second": {"300 K": [695, 497, 301, 117], "600 K": [762, 563, 365, 169], "900 K": [797, 599, 401, 203]}, "third": {"300 K": [700, 502, 306, 124], "600 K": [771, 573, 375, 179], "900 K": [803, 604, 406, 208]}}, "conductivity_over_relaxation_time_1e18_per_ohm_m_s": {"300 K": [0.015, 0.14, 1.4, 11], "600 K": [0.0088, 0.088, 0.87, 7.3], "900 K": [0.0062, 0.062, 0.62, 5.5]}, "conductivity_over_relaxation_time_by_axis_1e18_per_ohm_m_s": {"best conducting": {"300 K": [0.027, 0.27, 2.7, 19], "600 K": [0.015, 0.15, 1.5, 12], "900 K": [0.01, 0.1, 1.0, 9.0]}, "second": {"300 K": [0.01, 0.1, 0.99, 8.5], "600 K": [0.0068, 0.067, 0.67, 5.8], "900 K": [0.0049, 0.049, 0.49, 4.4]}, "third": {"300 K": [0.006, 0.06, 0.6, 5.2], "600 K": [0.0044, 0.043, 0.43, 3.9], "900 K": [0.0033, 0.033, 0.33, 3.0]}}, "fermi_level_below_the_valence_band_top_eV": {"300 K": [-0.14, -0.09, -0.02, 0.06], "600 K": [-0.35, -0.24, -0.11, 0.02], "900 K": [-0.58, -0.4, -0.22, -0.03]}, "conductivity_mass_in_electron_masses": {"300 K": [1.9, 1.9, 2.0, 2.6], "600 K": [3.2, 3.2, 3.2, 3.8], "900 K": [4.5, 4.5, 4.6, 5.1]}, "seebeck_mass_in_electron_masses": {"300 K": [4.3, 4.3, 4.2, 3.8], "600 K": [3.7, 3.7, 3.7, 3.4], "900 K": [3.3, 3.3, 3.3, 3.1]}, "highest_power_factor_over_relaxation_time_1e10_W_per_m_K2_s": {"300 K": 16, "600 K": 20, "900 K": 22}, "doping_at_that_power_factor_per_cm3": {"300 K": 4e+20, "600 K": 7e+20, "900 K": 1e+21}, "seebeck_coefficient_at_that_power_factor_microvolt_per_K": {"300 K": 177, "600 K": 190, "900 K": 198}, "gap_of_these_bands_eV": 2.89}, "ground_state": {"method": "r²SCAN", "program": "dft", "energy_above_hull_meV_per_atom": 0, "magnetic_order": "none"}, "notes_on_the_results": {"notes": ["The bands have a gap of 2.89 eV, against a gap of 3.06 eV without spin–orbit coupling.", "Within 0.3 eV of their top, the valence bands have maxima at the zone-boundary point k = (0.5, 0.5, −0.5) (2 valleys), at a point near k = (0.58, 0.35, −0.17) (4 valleys, in one spin–orbit branch, 0.13 eV lower), at a point near k = (0.61, 0.32, −0.18) (4 valleys, in one spin–orbit branch, 0.15 eV lower), at the zone-boundary point k = (1, 0, −0.5) (one valley, 0.16 eV lower) and further off at other points. Here k is in the reciprocal axes of the conventional cell. Valleys with a barrier of under 15 meV between them count as one. Where the coupling parts the spins, a valley that is named for a point may lie beside it. Where two bands cross, the interpolation can make the crossing look like a valley.", "The sums count the calculated bands' states within 1.2 eV of the band edges, with BoltzTraP2's limit on the Fermi function's argument (fd._FD_XMAX) set to 60. For the second set, our script finds the mean squared velocity at each energy in bins of 0.005 meV, on up to eight randomly shifted k-meshes.", "BoltzTraP2 interpolated the bands from 866 k-points that symmetry leaves distinct, and misses further points near the edges by about 1 meV. The crystal's lattice planes lie up to 9.4 Å apart, so each k-point near a band edge was put on a line of 12 across the zone, at right angles to those planes. As a check, the sums were repeated with lines of half as many, and with a Fourier series that is smoother from one line to the next, each time with other random shifts. That changes the given tables of Seebeck coefficients and conductivities by 2% or less, with a coefficient's size taken as at least 86 μV/K and at most 500.", "The highest power factor is sought among the dopings of 10¹⁷ to 10²¹ per cm³ that give the coefficient the carriers' own sign, and leave the Fermi level within 0.5 eV of the gap. At 900 K it is still rising at one of those limits.", "The remaining notes are on the crystal's structure and ground state.", "Without spin–orbit coupling, a wide gap in r²SCAN of an oxide of Bi is typically within about 10% of the measured edge of absorption."]}, "run_times": {"this_property": ["r²SCAN+SOC single point with band energies, 4 runs (24 atoms, 30 k-points): from 55 s (bands at 36 k-points) to 2.4 min (bands at 146 k-points) on 16 vCPUs (AMD EPYC), summing to 6.5 min.", "r²SCAN+SOC single point with band energies, 3 runs (24 atoms, 30 k-points): from 3.0 min (bands at 171 k-points) to 8.3 min (bands at 172 k-points) on 16 vCPUs (Intel Xeon), summing to 16 min.", "BoltzTraP2, band interpolation and Boltzmann transport, 3 runs (24 atoms, 38 bands): from 37 s (866 irreducible k-points) to 44 s (614 irreducible k-points) on 4 vCPUs (Intel Xeon), summing to 2.0 min.", "BoltzTraP2, band interpolation and search for valleys (24 atoms, 38 bands, 357 irreducible k-points): 3 s on 4 vCPUs (Intel Xeon).", "Together these used 6.2 vCPU-hours."]}}